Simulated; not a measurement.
{"formula": "AlP", "space_group": "F-43m", "property": "the elastic constants, and the bulk, shear and Young's moduli", "method": {"name": "small strains, starting from the crystal as relaxed in revPBE+D3", "program": "our DFT code", "run_in": "revPBE+D3", "as_run": ["Our DFT code strained the relaxed crystal, in revPBE+D3."], "in_general": "The cell is strained slightly along each independent direction, its atoms are relaxed, and the elastic constants are read from the stresses, in the ground state's own method and magnetic order. The moduli are Hill's means for a dense polycrystal at 0 K. They say how a perfect crystal gives at first, and nothing of when it yields or breaks. Our DFT code, VASP or ABINIT gives the forces and stresses, and our own scripts fit the constants to them. Outside our DFT code they also relax the atoms, and they correct VASP's stress for its cutoff."}, "notes": ["Our DFT code strained the relaxed crystal, in revPBE+D3."], "values": {"bulk_modulus_in_GPa": 92, "shear_modulus_in_GPa": 47, "Young's_modulus_in_GPa": 120}, "structure": {"cell": {"a": 5.423}, "sites": [["Al", "4a", 0, 0, 0], ["P", "4c", 0.25, 0.25, 0.25]], "relaxed_in": "revPBE+D3", "starting_structure": "a measured one from the Crystallography Open Database"}, "notes_on_the_results": {"notes": ["Elastic constants in GPa (atoms relaxed under strains of about 1%): C₁₁ = 133, C₁₂ = 71.5, C₄₄ = 62.3.", "A polycrystal, by Hill's mean: bulk modulus 91.8 GPa, shear modulus 46.8 GPa, Young's modulus 120 GPa, Poisson's ratio 0.28."]}, "run_times": {"this_calculation": ["Our DFT code, revPBE+D3 relaxation in a fixed cell for the elastic constants, 2 runs (2 atoms, 432 k-points, 3 steps): 3 s each on 4 vCPUs (Intel Xeon)."]}}